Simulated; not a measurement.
{"formula": "La2AlSi2", "space_group": "Pbam", "property": "electric field gradients and quadrupole couplings", "method": {"name": "r²SCAN", "program": "dft", "known_error": "In our tests on 74 crystals, 83 quadrupole couplings of various elements lay typically 10% from the measured ones, and within 25% four times in five, though small ones can be far off."}, "notes": ["The gradients are for atoms at rest. Vzz is the tensor's principal value of largest size. A coupling is the size of eQVzz/h, for the isotope's tabulated quadrupole moment Q (Stone, IAEA, INDC(NDS)-0833, 2021). A site's number counts its element's sites in the structure's order."], "caution": "Some of these results are doubtful; see the notes after them.", "structure": {"cell": {"a": 7.298, "b": 14.616, "c": 4.532}, "sites": [["La", "4g", 0.1021, 0.2181, 0], ["La", "4g", 0.2388, 0.4671, 0], ["Al", "4h", 0.0771, 0.6333, 0.5], ["Si", "4h", 0.054, 0.0767, 0.5], ["Si", "4h", 0.1927, 0.8144, 0.5]], "relaxed_in": "r²SCAN", "starting_structure": "a guess, made by putting other elements into another crystal's structure, and relaxing or resizing it with learned potentials"}, "values": {"sites": {"La1": {"Vzz_1e21_V_per_m2": 7.28, "asymmetry": 0.25, "isotope": "139La", "quadrupole_coupling_size_MHz": 36.3, "highest_NQR_line_MHz": 7.72}, "La2": {"Vzz_1e21_V_per_m2": 6.82, "asymmetry": 0.32, "isotope": "139La", "quadrupole_coupling_size_MHz": 34.0, "highest_NQR_line_MHz": 7.21}, "Al": {"Vzz_1e21_V_per_m2": -1.65, "asymmetry": 0.69, "Vzz_axis": "along c", "isotope": "27Al", "quadrupole_coupling_size_MHz": 5.84, "highest_NQR_line_MHz": 1.63}, "Si1": {"Vzz_1e21_V_per_m2": -2.77, "asymmetry": 0.2}, "Si2": {"Vzz_1e21_V_per_m2": -4.15, "asymmetry": 0.04}}}, "ground_state": {"method": "r²SCAN", "program": "dft", "energy_above_hull_meV_per_atom": 98, "magnetic_order": "none"}, "notes_on_the_results": {"notes": ["By Löwdin's projections, Al's p orbital along the axis of Vzz holds 0.81 electrons, and the two across it 0.64 each on average. These counts move charge from anions to cations, so they compare only between sites with like neighbours, and to about 0.03 electron. In our tests an imbalance of under 0.2 electron followed the gradient poorly.", "At La1, La2, Si1 and Si2, a coarser mesh of k-points may change the gradient by up to a quarter, or by 0.04 × 10²¹ V/m² where it is small.", "The remaining notes are on the crystal's structure and ground state.", "Another structure of this formula, one built by analogy with a form of Y₂AlSi₂, in space group Immm, lies 10 meV per atom below the crystal."]}, "run_times": {"this_property": ["r²SCAN single point with electric field gradients, 2 runs (20 atoms): 12 s (210 k-points) and 26 s (420 k-points) on 16 vCPUs (Intel Xeon).", "r²SCAN single point (20 atoms, 210 k-points): 29 s on 16 vCPUs (Intel Xeon).", "Together these used 18 vCPU-minutes."]}}